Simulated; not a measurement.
{"formula": "BaCaSi", "space_group": "Pnma", "property": "shifts of the vibrations at Γ with pressure", "method": {"name": "harmonic modes at Γ, from force constants by perturbation theory in r²SCAN, in cells with 2% less and more volume, with the shape and atoms relaxed", "program": "The DFT code, with our own scripts for the modes and their slopes", "known_error": "In our tests on 14 insulators without moments, half of 62 measured slopes, all under 10 cm⁻¹ per GPa, were met within 0.4, and nine in ten within 1.1."}, "notes": ["A Grüneisen parameter is −d ln ν/d ln V, and a slope is that times the frequency over the bulk modulus, both at zero pressure and 0 K.", "In our tests, two codes' Grüneisen parameters differed by up to 0.15 for lines above 170 cm⁻¹, and mostly by up to 0.4 for those from 90 to 150, and none under 90 was compared. For a line near 90 cm⁻¹ that pressure softens fast, they were −5.9 and −4.4.", "Polar modes are taken at their transverse frequencies."], "caution": "The crystal's structure or ground state is in some doubt; see the notes after the results.", "structure": {"cell": {"a": 8.571, "b": 5.077, "c": 9.121}, "sites": [["Ba", "4c", 0.0272, 0.25, 0.1768], ["Ca", "4c", 0.1418, 0.25, 0.5755], ["Si", "4c", 0.2825, 0.25, 0.893]], "relaxed_in": "r²SCAN", "starting_structure": "a calculated one from the Materials Project"}, "values": {"highest_mode_slope_cm-1_per_GPa": 8.3, "highest_mode_gruneisen_parameter": 1.2, "least_gruneisen_parameter_of_modes_from_50_cm-1": 0.2, "modes": [{"frequency_cm-1": 51, "symmetry": "B3u", "allowed_in": "infrared", "gruneisen_parameter": 1.3, "slope_cm-1_per_GPa": 2.0, "kinetic_energy_and_motion": "Ba 93%"}, {"frequency_cm-1": 55, "symmetry": "Au", "allowed_in": "neither Raman nor infrared", "gruneisen_parameter": 1.2, "slope_cm-1_per_GPa": 2.0, "kinetic_energy_and_motion": "Ba 100%"}, {"frequency_cm-1": 56, "symmetry": "Ag", "allowed_in": "Raman", "gruneisen_parameter": 1.2, "slope_cm-1_per_GPa": 2.0, "kinetic_energy_and_motion": "Ba 97%"}, {"frequency_cm-1": 64, "symmetry": "B1g", "allowed_in": "Raman", "gruneisen_parameter": 1.4, "slope_cm-1_per_GPa": 2.6, "kinetic_energy_and_motion": "Ba 95%"}, {"frequency_cm-1": 66, "symmetry": "B2g", "allowed_in": "Raman", "gruneisen_parameter": 1.6, "slope_cm-1_per_GPa": 3.1, "kinetic_energy_and_motion": "Ba 91%"}, {"frequency_cm-1": 68, "symmetry": "B3g", "allowed_in": "Raman", "gruneisen_parameter": 1.2, "slope_cm-1_per_GPa": 2.5, "kinetic_energy_and_motion": "Ba 100%"}, {"frequency_cm-1": 70, "symmetry": "Ag", "allowed_in": "Raman", "gruneisen_parameter": 0.2, "slope_cm-1_per_GPa": 0.5, "kinetic_energy_and_motion": "Ba 91%"}, {"frequency_cm-1": 73, "symmetry": "B1u", "allowed_in": "infrared", "gruneisen_parameter": 1.2, "slope_cm-1_per_GPa": 2.6, "kinetic_energy_and_motion": "Ba 77%, Ca 19%"}, {"frequency_cm-1": 85, "symmetry": "B2g", "allowed_in": "Raman", "gruneisen_parameter": 0.7, "slope_cm-1_per_GPa": 1.8, "kinetic_energy_and_motion": "Ba 98%"}, {"frequency_cm-1": 99, "symmetry": "B2u", "allowed_in": "infrared", "gruneisen_parameter": 1.6, "slope_cm-1_per_GPa": 4.7, "kinetic_energy_and_motion": "Si 36%, Ba 33%, Ca 31%"}, {"frequency_cm-1": 105, "symmetry": "B3u", "allowed_in": "infrared", "gruneisen_parameter": 1.3, "slope_cm-1_per_GPa": 4.2, "kinetic_energy_and_motion": "Ca 42%, Ba 31%, Si 27%"}, {"frequency_cm-1": 115, "symmetry": "Au", "allowed_in": "neither Raman nor infrared", "gruneisen_parameter": 0.7, "slope_cm-1_per_GPa": 2.4, "kinetic_energy_and_motion": "Ca 59%, Si 41%"}, {"frequency_cm-1": 120, "symmetry": "B1u", "allowed_in": "infrared", "gruneisen_parameter": 0.8, "slope_cm-1_per_GPa": 3.0, "kinetic_energy_and_motion": "Ba 37%, Si 32%, Ca 31%"}, {"frequency_cm-1": 122, "symmetry": "Ag", "allowed_in": "Raman", "gruneisen_parameter": 0.6, "slope_cm-1_per_GPa": 2.3, "kinetic_energy_and_motion": "Ca 62%, Si 35%"}, {"frequency_cm-1": 137, "symmetry": "B3g", "allowed_in": "Raman", "gruneisen_parameter": 0.7, "slope_cm-1_per_GPa": 2.7, "kinetic_energy_and_motion": "Ca 52%, Si 48%"}, {"frequency_cm-1": 143, "symmetry": "B1u", "allowed_in": "infrared", "gruneisen_parameter": 1.2, "slope_cm-1_per_GPa": 5.0, "kinetic_energy_and_motion": "Ca 54%, Si 29%, Ba 18%"}, {"frequency_cm-1": 149, "symmetry": "B1g", "allowed_in": "Raman", "gruneisen_parameter": 0.3, "slope_cm-1_per_GPa": 1.4, "kinetic_energy_and_motion": "Si 60%, Ca 37%"}, {"frequency_cm-1": 157, "symmetry": "B2g", "allowed_in": "Raman", "gruneisen_parameter": 1.0, "slope_cm-1_per_GPa": 4.7, "kinetic_energy_and_motion": "Ca 97%"}, {"frequency_cm-1": 162, "symmetry": "Ag", "allowed_in": "Raman", "gruneisen_parameter": 0.4, "slope_cm-1_per_GPa": 1.8, "kinetic_energy_and_motion": "Ca 66%, Si 29%"}, {"frequency_cm-1": 166, "symmetry": "B3u", "allowed_in": "infrared", "gruneisen_parameter": 1.8, "slope_cm-1_per_GPa": 8.9, "kinetic_energy_and_motion": "Ca 81%; stretches Ca–Si"}, {"frequency_cm-1": 176, "symmetry": "B2g", "allowed_in": "Raman", "gruneisen_parameter": 0.76, "slope_cm-1_per_GPa": 4.0, "kinetic_energy_and_motion": "Ca 85%"}, {"frequency_cm-1": 184, "symmetry": "Ag", "allowed_in": "Raman", "gruneisen_parameter": 1.65, "slope_cm-1_per_GPa": 9.2, "kinetic_energy_and_motion": "Si 61%, Ca 35%; stretches Ca–Si"}, {"frequency_cm-1": 195, "symmetry": "B1u", "allowed_in": "infrared", "gruneisen_parameter": 1.57, "slope_cm-1_per_GPa": 9.2, "kinetic_energy_and_motion": "Si 65%, Ca 34%; stretches Ca–Si"}, {"frequency_cm-1": 196, "symmetry": "B1g", "allowed_in": "Raman", "gruneisen_parameter": 1.85, "slope_cm-1_per_GPa": 10.9, "kinetic_energy_and_motion": "Ca 58%, Si 39%; stretches Ca–Si"}, {"frequency_cm-1": 196, "symmetry": "Au", "allowed_in": "neither Raman nor infrared", "gruneisen_parameter": 1.76, "slope_cm-1_per_GPa": 10.4, "kinetic_energy_and_motion": "Si 59%, Ca 41%; stretches Ca–Si"}, {"frequency_cm-1": 196, "symmetry": "B3u", "allowed_in": "infrared", "gruneisen_parameter": 1.23, "slope_cm-1_per_GPa": 7.3, "kinetic_energy_and_motion": "Si 62%, Ca 38%; stretches Ca–Si"}, {"frequency_cm-1": 198, "symmetry": "B2u", "allowed_in": "infrared", "gruneisen_parameter": 1.47, "slope_cm-1_per_GPa": 8.8, "kinetic_energy_and_motion": "Si 50%, Ca 49%; stretches Ca–Si"}, {"frequency_cm-1": 200, "symmetry": "B3g", "allowed_in": "Raman", "gruneisen_parameter": 1.69, "slope_cm-1_per_GPa": 10.2, "kinetic_energy_and_motion": "Si 52%, Ca 48%; stretches Ca–Si"}, {"frequency_cm-1": 209, "symmetry": "B2g", "allowed_in": "Raman", "gruneisen_parameter": 1.42, "slope_cm-1_per_GPa": 8.9, "kinetic_energy_and_motion": "Si 92%; stretches Ca–Si"}, {"frequency_cm-1": 210, "symmetry": "Ag", "allowed_in": "Raman", "gruneisen_parameter": 2.11, "slope_cm-1_per_GPa": 13.4, "kinetic_energy_and_motion": "Si 70%, Ca 30%; stretches Ca–Si"}, {"frequency_cm-1": 211, "symmetry": "B1u", "allowed_in": "infrared", "gruneisen_parameter": 1.61, "slope_cm-1_per_GPa": 10.3, "kinetic_energy_and_motion": "Si 56%, Ca 43%; stretches Ca–Si"}, {"frequency_cm-1": 229, "symmetry": "B2g", "allowed_in": "Raman", "gruneisen_parameter": 1.32, "slope_cm-1_per_GPa": 9.1, "kinetic_energy_and_motion": "Si 96%; stretches Ca–Si"}, {"frequency_cm-1": 229, "symmetry": "B3u", "allowed_in": "infrared", "gruneisen_parameter": 1.2, "slope_cm-1_per_GPa": 8.3, "kinetic_energy_and_motion": "Si 84%; stretches Ca–Si"}], "bulk_modulus_GPa": 33, "percent_change_of_axes_for_1_percent_of_volume": {"a": 0.32, "b": 0.3, "c": 0.38}}, "ground_state": {"method": "r²SCAN", "program": "dft", "energy_above_hull_meV_per_atom": 0, "magnetic_order": "none"}, "notes_on_the_results": {"notes": ["A separate calculation of its harmonic spectrum, by frozen waves, found no imaginary mode at its own wavevectors.", "The remaining notes are on the crystal's structure and ground state.", "In r²SCAN, a gap as narrow as this crystal's is often half the real one, or less."]}, "run_times": {"this_property": ["r²SCAN relaxation in a fixed cell, 6 runs (12 atoms, 90 k-points): from 4 s (1 step) to 13 s (4 steps) on 16 vCPUs (AMD EPYC), summing to 49 s.", "r²SCAN DFPT Γ-point phonons with their ground state, 4 runs (12 atoms): from 43 s (90 k-points) to 1.9 min (400 k-points) on 16 vCPUs (AMD EPYC), summing to 5.9 min.", "Together these used 1.8 vCPU-hours."]}}